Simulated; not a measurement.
{"formula": "LuRu2", "space_group": "P6_3/mmc", "property": "magnetic moments under pressure", "method": {"name": "r²SCAN, from cells of slightly less and more volume with the shape and atoms relaxed, at 0 K", "program": "dft", "known_error": "In our tests of r²SCAN on three strongly magnetic metals, the net moment's fall with pressure was within 12% of the measured one in two of them, but three times too small in YFe₂, and in 29 crystals whose d ln m/d ln V was 1 or more, another meta-GGA found no magnetic order in half, and typically differed by a factor of two in the rest."}, "caution": "The crystal's structure or ground state is in some doubt; see the notes after the results.", "structure": {"cell": {"a": 5.177, "c": 8.783}, "sites": [["Lu", "4f", "1/3", "2/3", 0.067], ["Ru", "2a", 0, 0, 0], ["Ru", "6h", 0.8284, 0.6568, 0.25]], "relaxed_in": "r²SCAN", "starting_structure": "a calculated one from the Materials Project"}, "values": {"log_moment_slope_with_log_volume": 18.5, "hydrostatic_bulk_modulus_GPa": 190}, "ground_state": {"method": "r²SCAN", "program": "dft", "energy_above_hull_meV_per_atom": 0, "magnetic_order": "ferromagnetic", "kind_of_order_is_decided_in_this_method": false}, "notes_on_the_results": {"notes": ["With 2% less and more volume (steps of 0.02 in ln V), and the shape and atoms relaxed, in the same magnetic order, the pressure changes by +3.98 and −3.63 GPa, which is a bulk modulus of 190 GPa. Each 1% of volume changes a by 0.30% and c by 0.41%.", "The integral of the spin density's size, which is 0.09 μB per atom, changes by −41.14% when squeezed and by +33.00% when stretched, so d ln m/d ln V is 18.53. The net moment changes by −0.083 and +0.065 μB per formula unit.", "The remaining notes are on the crystal's structure and ground state.", "Learned potentials relaxed some other structures of this formula and put them higher, and DFT didn't calculate them, so one may still be lower.", "The magnetic order is undecided, since the lowest states are too close to rank with confidence. DFT often gives a metal weak moments that the real one lacks, so this one's may not be real."]}, "run_times": {"this_property": ["r²SCAN relaxation in a fixed cell, 7 runs (12 atoms, 600 k-points, spin-polarised): from 33 s to 87 s (both of those: 3 steps) on 16 vCPUs, summing to 7.9 min."]}}